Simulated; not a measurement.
{"formula": "Mg3ZnIn12", "space_group": "P4/mmm", "property": "optical response and colour of a metal", "method": {"name": "r²SCAN", "program": "dft", "known_error": "In our tests on 21 metals, its reflectance near 633 nm missed the measured one by 4 percentage points in the median, but by 19 to 28 in copper, TiN and AuAl₂, and in an earlier test by 38 in VN."}, "notes": ["The spectrum is that of independent particles, without local fields or spin–orbit coupling. The free electrons' damping isn't calculated, but taken as 0.1 eV. The transitions between bands are smeared by 0.1 eV, and their lifetimes, which would smooth peaks and dips, are left out.", "A reflectance is a flat surface's at normal incidence, and the colour is that of its mirror reflection in daylight. They and ε are means over polarisations. The film is free-standing and has that mean ε, and the sunlight is AM1.5G. The sphere is far smaller than the wavelength, and a value for a range is a mean over photon energy.", "The lowest plasmon is taken as the first energy at which ε₁ rises through zero with an ε₂ under 2, or under 5 if that zero is sharp. The strongest peak of energy loss can lie far higher. Over 8 eV ε₁ often grazes zero, so the plasmon can be many eV wide, and another zero could have counted. Its energy hasn't been tested against measurement."], "structure": {"cell": {"a": 4.596, "c": 18.226}, "sites": [["Mg", "1a", 0, 0, 0], ["Mg", "2g", 0, 0, 0.2517], ["Zn", "1b", 0, 0, 0.5], ["In", "1c", 0.5, 0.5, 0], ["In", "1d", 0.5, 0.5, 0.5], ["In", "2h", 0.5, 0.5, 0.2513], ["In", "4i", 0, 0.5, 0.1259], ["In", "4i", 0, 0.5, 0.3783]], "relaxed_in": "r²SCAN", "starting_structure": "a calculated one from the Alexandria database"}, "values": {"unscreened_plasma_energy_of_free_electrons_eV": 8.03, "least_unscreened_plasma_energy_over_polarisations_eV": 7.46, "polarisation_of_plasmon_and_onset": "across c", "lowest_plasmon_eV": 11.27, "interband_onset_eV": null, "reflectance_percent": {"450 nm": 91, "550 nm": 92, "633 nm": 92, "650 nm": 91}, "permittivity_at_633_nm": {"ε1": -44, "ε2": 14}, "interband_ε2": {"0.5 eV": 135, "0.75 eV": 144, "1 eV": 113, "1.25 eV": 55, "1.5 eV": 30, "2 eV": 12, "3 eV": 4.0, "5 eV": 0.88}, "plasmonic_quality_−ε1/ε2_at_633_nm": 3.1, "colour_CIELAB": {"L*": 97, "a*": 0, "b*": 0, "C*": 1}, "sunlight_absorbed_by_an_opaque_piece_percent": 9, "daylight_through_a_10_nm_film_percent": 15, "width_of_hyperbolic_range_eV": 0.0, "absorption_of_a_small_sphere_in_water_um2_per_um3": {"400 to 700 nm": 3.2, "700 to 1350 nm": 0.75}, "mean_interband_ε2_from_800_to_2500_nm": 95}, "ground_state": {"method": "r²SCAN", "program": "dft", "energy_above_hull_meV_per_atom": 48, "magnetic_order": "none"}, "notes_on_the_results": {"notes": ["The free electrons' plasma energy is 8.03 eV (8.3 across c and 7.5 along c). The plasmon is given for light polarised across c, where the crystal conducts best. With the transitions between bands, the lowest plasmon lies at 11.27 eV, where that polarisation's ε₁ rises through zero and ε₂, with the free electrons' part, is 0.10.", "For light polarised across c, the ε₂ of the transitions between bands is already over 1 at 0.3 eV, the lowest energy that is looked at, so no onset is given. But it falls under 1 higher up. Counting only energies below 5 eV, it stays there longest from 4.75 eV, and that stretch lasts up to 20 eV, as far as is looked. A clear window, in which it stays under 1 just above the plasmon, is looked for only where the plasmon lies under 5 eV.", "The absorption of a small sphere of it in water has no strong, clear peak between 0.5 and 5 eV, but rises to 74 μm² per μm³ by 5 eV. The sphere's plasmon needs ε₁ near −3.5 and a small ε₂."]}, "run_times": {"this_property": ["r²SCAN single point with independent-particle optics (16 atoms, 196 k-points, 98-point k-mesh for the optics, 211 bands, k·p interpolation between the k-points): 3.5 min on 4 vCPUs (Intel Xeon)."]}}